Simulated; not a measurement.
{"formula": "Ti3Sn7O20", "space_group": "Cmmm", "property": "point defect", "of": {"defect": "Ho on Sn's site", "site": ["Sn", "2c", 0.5, 0, 0.5]}, "method": {"name": "r²SCAN supercell at one k-point, searched from several starting structures in PBEsol, corrected for its size, and set against HSE06's band edges, with the 4f electrons of Ho held in the core, as many as Ho³⁺ has", "program": "VASP 6.6.1, with our DFT code for the band edges and the permittivity, and pydefect 0.10.1 for the correction", "known_error": "This sort of defect wasn't checked systematically, but donors' levels deeper than 0.1 eV were 0.4 eV from measured ones on average, and anion vacancies' 0.6 eV; any level at which the 4f shell of Ho gains or loses an electron is missing, and so is any charge that needs one; formation energies were 0.5 eV off for Schottky and Frenkel pairs, nearly all in halides, and a like calculation of neutral oxygen vacancies was 0.8 eV off."}, "notes": ["The 4f electrons of Ho are held in the core, so any band edge, level or trapping that they would bring is left out.", "Only the nearest neighbours are listed, so longer bonds may be left out. In such a compound of Ti, HSE06's gap may be too wide as well as too narrow, and the levels' depths err with it. The edges' error also passes into the formation energies of charged states, and of those with a shallow or localised carrier.", "The remaining notes are on the crystal's structure and ground state.", "The gap in r²SCAN is typically 20 to 30% too narrow, by our tests."], "caution": "Some of these results are doubtful; see the notes after them.", "structure": {"cell": {"a": 6.657, "b": 6.662, "c": 15.678}, "sites": [["Ti", "2a", 0, 0, 0], ["Ti", "4l", 0, 0.5, 0.2995], ["Sn", "2c", 0.5, 0, 0.5], ["Sn", "4k", 0, 0, 0.1993], ["Sn", "4k", 0, 0, 0.3975], ["Sn", "4l", 0, 0.5, 0.0995], ["O", "4h", 0.1942, 0, 0.5], ["O", "4i", 0, 0.2972, 0], ["O", "8n", 0, 0.3088, 0.2032], ["O", "8n", 0, 0.3092, 0.3955], ["O", "8o", 0.1912, 0, 0.0959], ["O", "8o", 0.2029, 0, 0.2987]], "relaxed_in": "r²SCAN", "starting_structure": "a calculated one from the Materials Project"}, "values": {"host_band_gap_eV": 3.7, "stable_charges": [-1], "further_charges_may_be_stable": true, "transition_levels": [], "formation_energy_with_fermi_level_at_valence_band_top_eV": {"-1": 2.82}, "formation_energy_with_fermi_level_in_mid_gap_eV": 0.97, "growth_for_these_energies": {"favours_the_defect": "most", "chemical_potentials_from_elements_at_0_K_eV": {"Ho": -8.65, "Sn": -3.41}, "in_equilibrium_with": ["the phases into which the crystal would decompose, in its place", "O₂ gas at 1000 K and 1 bar", "solid SnO₂ from the Materials Project", "solid TiO₂ from the Materials Project", "solid Ho₂Ti₂O₇ from the Materials Project"]}}, "ground_state": {"method": "r²SCAN", "program": "our DFT code", "energy_above_hull_meV_per_atom": 30, "magnetic_order": "none"}, "notes_on_the_results": {"notes": ["Charges from +1 to −1 were calculated, in a supercell of 120 atoms whose images lie 9.4 Å apart. There, at one mean-value k-point, away from Γ, VASP relaxed ten defect structures with PBEsol, and then, with r²SCAN, the best at each charge that the defect held. A relaxation stops, often at its first step in the second functional, once it is predicted to gain under 4 meV more in the first or 8 meV in the second, and that gain is counted. One that runs out of steps may have up to 50 meV left. The size correction (after Kumagai and Oba) uses a static permittivity of 20 to 23 by axis. Of three sites it is on the one that is lowest at a charge of −1, by 0.20 and 0.24 eV in PBEsol. Its other charges were started only there, and on another site its levels may differ. Of the four sites that Sn has, only three were calculated.", "Aligned by the mean electrostatic potential, HSE06's valence-band top lies 0.82 eV below r²SCAN's, and its conduction-band bottom 0.52 eV above r²SCAN's, whose gap is 2.37 eV with the supercell's settings. These values leave out spin–orbit coupling, which hardly changes the ground state's gap. Unless it is said below, a deep level stays put while those edges move, so its depth changes by that edge's shift.", "It isn't known whether the defect can turn positive.", "At a charge of −1, it has 6 O at 2.14 to 2.21 Å, where Sn had 6 O at 2.04 to 2.07 Å. At a charge of 0 the defect has the localised hole. 69% of its orbital is on one O, with 13% in all on two more O nearby. The first O's bond to Ti, of 1.88 Å, lengthens by 0.18 Å, its bond to Sn, of 2.04 Å, lengthens by 0.05 Å, and its bond to Ho, of 2.21 Å, lengthens by 0.14 Å.", "These energies put the crystal 30 meV per atom above its competing phases of other formulas, which is within the functional's error, so it is taken as level with them, which narrows the chemical potentials' range or fixes them.", "The following capture's numbers are only for information, and aren't settled, since the energy of one of its two charges isn't. At a charge of 0 the defect can capture an electron from the conduction-band bottom, which frees 3.33 eV. The atoms then move, by 2.9 amu^½ Å in mass-weighted distance, and give 1.01 eV to phonons, so the emission peaks at 2.32 eV. Of that relaxation, 0.25 eV is the correction for the cell's size, mostly for the ions' polarisation beyond it. The motion and its forces are only those within the cell. By the forces that set off that motion, the phonons' mean energy is 58 meV, and so the Huang–Rhys factor is 17. That makes the band 0.57 eV wide at half its height in the cold, and 0.63 eV at 300 K. The two states' parabolas cross 1.3 eV up, which is the classical barrier to capture without light. Any error in HSE06's gap passes into these energies.", "A hole traps itself beside it by 0.38 eV, and in the perfect crystal by 0.29 eV, so the defect hardly binds it, and the energy and levels at a charge of 0 aren't counted.", "These numbers aren't settled, and are only for information. With the Fermi level at the valence-band top, the formation energy came out at 2.44 eV at a charge of 0. A localised carrier's energy is from an orbital of the distorted cell without it, and moves with its band edge from r²SCAN to HSE06. Counted from the valence-band top, the runs put the level (0/−1) at 0.38 eV.", "O₂ is taken as no richer than at 1000 K and 1 bar, and all else is at 0 K. With the Fermi level less than 0.89 eV below the conduction-band bottom its energy is below zero, so it would form until it had pushed the Fermi level back."]}, "run_times": {"this_property": ["Our DFT code, r²SCAN single point (30 atoms, 32 k-points): 15 s on 4 vCPUs (Intel Xeon 6975P-C).", "Our DFT code, HSE06 single point with band energies (30 atoms, 36 k-points, bands at 2 k-points): 78 s on 16 vCPUs (AMD EPYC 9R45).", "Our DFT code, r²SCAN single point with band energies (30 atoms, 50 k-points, bands at 4 k-points): 11 s on 4 vCPUs (AMD EPYC 9R45).", "Our DFT code, r²SCAN DFPT Γ-point phonons, permittivity and Born charges with their ground state (30 atoms, 50 k-points, further k-points of its own for the field's response): 5.3 min on 4 vCPUs (AMD EPYC 9R45).", "pydefect, finite-size charge corrections, 14 runs: 2 to 4 s each on 4 vCPUs (AMD EPYC), summing to 40 s.", "Its runs, timed or not, include those on the perfect crystal, and any on an element, but not those behind its hull of competing phases."]}}